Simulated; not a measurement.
{"formula": "Ti5WZn4", "space_group": "P4/mmm", "property": "Bader charges", "method": {"name": "r²SCAN, with Bader's analysis of the density", "program": "our DFT code", "known_error": "In our tests on over 100 crystals, our DFT code's and VASP's mean charges of an element differed by 0.01 e in the median, and by about 0.3 e at most, in perchlorates, where our DFT code's match a calculation with all the electrons."}, "notes": ["Sites are numbered by element in the order of the structure's list, and are given only where an element's atoms differ by 0.05 e or more.", "A Bader charge is not an oxidation state: in a salt it's usually smaller, and in an alloy it also counts how the atoms share the space.", "Our own script averages the atoms' charges, and gives any maximum of the density on a bond between two like atoms of a non-metal or metalloid to those atoms.", "Electrons between the atoms, as in an electride, count as an atom's unless the density has a maximum there.", "The values leave out spin–orbit coupling."], "caution": "The crystal's structure or ground state is in some doubt; see the notes after the results.", "values": {"mean_charges_e": {"Ti": 1.13, "W": -1.4, "Zn": -1.06}, "charges_of_unlike_sites_e": {"Ti1": 1.1, "Ti2": 1.09, "Ti3": 1.19, "Zn1": -1.1, "Zn2": -1.03}, "mean_basin_volumes_Å3": {"Ti": 11.6, "W": 22.4, "Zn": 18.9}}, "structure": {"cell": {"a": 3.181, "c": 15.409}, "sites": [["Ti", "1a", 0, 0, 0], ["Ti", "2g", 0, 0, 0.1991], ["Ti", "2g", 0, 0, 0.4031], ["W", "1d", 0.5, 0.5, 0.5], ["Zn", "2h", 0.5, 0.5, 0.0989], ["Zn", "2h", 0.5, 0.5, 0.3014]], "relaxed_in": "r²SCAN", "starting_structure": "a calculated one from the Alexandria database"}, "ground_state": {"method": "r²SCAN", "program": "our DFT code", "energy_above_hull_meV_per_atom": 24, "magnetic_order": "antiferromagnetic"}, "notes_on_the_results": {"notes": ["The remaining notes are on the crystal's structure and ground state.", "Only some starts reach its moments, and DFT often gives such a metal moments that the real one lacks, so this one's may not be real.", "In its magnetic order, a distortion strains the crystal by up to 0.9%, which is averaged out in the structure that is given."]}, "run_times": {"this_property": ["Our DFT code, r²SCAN single point with Bader charges (20 atoms, 288 k-points, spin-polarised): 73 s on 16 vCPUs (AMD EPYC)."]}}